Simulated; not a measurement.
{"material": "amorphous Si₅₉Ba₁₈P₁₆Ge₇ oxide", "family": "silicate glasses and oxynitrides", "design": {"base": "Si", "second": "Ba", "second_percent": 18, "third": "P", "third_percent": 16, "fourth": "Ge", "fourth_percent": 7, "nitrogen": 0}, "nominal_atomic_percent": {"Ba": 6.21, "Ge": 2.41, "O": 65.52, "P": 5.52, "Si": 20.34}, "method": "The learned potential PET-MAD-S 1.6 cooled 6 melts of about 100 atoms (starting temperature 3900 to 4400 K) at 87 to 97 K/ps, with its pressure corrected to DFT's, to 45% of their starting temperature, and then to 300 K in a few ps. r²SCAN+rVV10 then relaxed each glass's atoms and volume at 0 K. Springs kept the hot anions from pairing. So fast a quench leaves more disorder than a real glass has, and the composition may really crystallise or unmix. VASP then calculated the cells in r²SCAN+rVV10 at one k-point, without spin. A cell counts as relaxed if no force is over 0.15 eV/Å. A learned potential proposes how the ions follow a strain or a field, and directions in which it slides are pinned. That can leave one cell's modulus a fifth too high. The moduli are Voigt's averages, an upper bound. Neighbours are counted within 1.32 times the cation's usual distance to its three nearest anions, and their means are over the cations. The mean bond length averages each kind of bond's median. The formation energy is from the elements' crystals and molecules, whose runs had their own cutoff and k-meshes, with no correction. The electrons' responses are plain r²SCAN's. The spectrum is of independent electrons on a finer mesh, with the empty bands raised by HSE06's shift. Tauc's line is fitted where α is 30,000 to 200,000 per cm, and no gap is given where it ends well below the cells' lowest transitions. The index is at 633 nm, from ε∞ in a finite field, with that spectrum's dispersion.", "check_against_measurements": {"summary": "Against measurements on dense films and bulk glasses of oxides and oxynitrides, this method's mean error, and its root-mean-square error in a change, were: density 1% low and 5% (45 cases); Young's modulus 18% low and 21% (29 cases); index 1% high and 3% (34 cases); dielectric constant κ 3% low and 37% (76 cases); Tauc gap 13% low and 23% (31 cases, and 1 with no value). Over amorphous materials of all sorts, they were 1% high and 2% for 50 bond lengths, and 1% high and 13% for 53 coordination numbers. No formation energy or thermal conductivity was compared.", "properties": {"density": {"bar": "met", "least_change_taken_as_resolved": "12%"}, "Young's modulus": {"bar": "missed, with an error in a change of 21% (23% among films), against a bar of 11% and 64% for predicting no change", "least_change_taken_as_resolved": "26%"}, "refractive index": {"bar": "missed, with an error in a change of 4.1% among films, against a bar of 3.5% and 19% for predicting no change", "least_change_taken_as_resolved": "7%"}, "dielectric constant κ": {"bar": "missed, with an error in a change of 37% (45% among films), against a bar of 15% and 90% for predicting no change", "least_change_taken_as_resolved": "45%"}, "Tauc gap": {"bar": "missed, with an error in a change of 23%, against a bar of 9% and 39% for predicting no change", "least_change_taken_as_resolved": "26%"}, "mean bond length": {"bar": "missed, with an error in a change of 2.7% among films, against a bar of 2% and 22% for predicting no change", "least_change_taken_as_resolved": "4%"}, "mean coordination number": {"bar": "missed, with an error in a change of 13% (15% among films), against a bar of 10% and 69% for predicting no change", "least_change_taken_as_resolved": "17%"}}}, "density_g_per_cm3": {"mean": 3.01, "standard_error": 0.038, "cells": 6}, "youngs_modulus_gpa": {"mean": 44.233, "standard_error": 1.339, "cells": 4}, "refractive_index": {"mean": 1.548, "standard_error": 0.004, "cells": 4}, "static_dielectric_constant": {"mean": 6.542, "standard_error": 0.172, "cells": 4}, "tauc_gap_ev": {"mean": 6.33, "standard_error": 0.02, "cells": 4}, "mean_coordination": {"mean": 4.638, "standard_error": 0.043, "cells": 6}, "mean_bond_length_angstrom": {"mean": 1.964, "standard_error": 0.015, "cells": 6}, "formation_energy_ev_per_atom": {"mean": -2.85, "standard_error": 0.008, "cells": 6}, "reuss_lower_bound_on_youngs_modulus_gpa": 35.863, "neighbours": {"Ba": {"O": {"number": 7.405, "median_distance_angstrom": 2.825}}, "Ge": {"O": {"number": 4.214, "median_distance_angstrom": 1.762}}, "O": {"Ba": {"number": 0.695, "median_distance_angstrom": 2.825}, "Ge": {"number": 0.15, "median_distance_angstrom": 1.762}, "P": {"number": 0.345, "median_distance_angstrom": 1.546}, "Si": {"number": 1.246, "median_distance_angstrom": 1.625}}, "P": {"O": {"number": 4.0, "median_distance_angstrom": 1.546}}, "Si": {"O": {"number": 4.025, "median_distance_angstrom": 1.625}}}, "spectrum": {"note": "Near and below the gap it includes the defect states that so fast a quench leaves.", "photon_energy_ev": [5.3, 5.8, 6.3, 6.8, 7.3, 7.8, 8.3, 8.8, 9.3], "epsilon_2": [0.004, 0.014, 0.03, 0.071, 0.167, 0.396, 0.635, 0.83, 1.105]}, "notes_on_the_results": {"remarks": ["Cell 4 gave no elastic constants. They came out unstable, which this method's noise can cause.", "Cell 6 gave no elastic constants. They came out unstable, which this method's noise can cause.", "HSE06's highest filled and lowest empty levels at Γ, which may be a defect's, lie 5.10, 4.94, 5.40, 5.09 eV apart in the cells. It puts the six levels on each side of the gap 1.12 eV further apart, on average, than r²SCAN does.", "Tauc's line is fitted to the cells' mean r²SCAN spectrum of independent electrons, raised by that much, where α is 30,000 to 200,000 cm⁻¹. α first reaches 10,000 cm⁻¹ at 6.55 eV and 100,000 cm⁻¹ at 7.90 eV.", "The cells' own indices are 1.552, 1.546, 1.537, 1.558, and those cells' mean density is 3.052 g/cm³."]}, "run_times": ["melt and quench on the learned potential PET-MAD-S 1.6 (with VASP's single points, to correct its pressure), 6 runs (99 to 102 atoms): 7,297 to 10,544 s each on 4 vCPUs (AMD EPYC).", "r²SCAN+rVV10 relaxation in VASP, 6 runs (99 to 102 atoms): 798 to 2,152 s each on 16 vCPUs (AMD EPYC, Intel Xeon).", "r²SCAN response to a field in VASP, 4 runs (99 to 100 atoms): 989 to 2,511 s each on 16 vCPUs (AMD EPYC, Intel Xeon).", "r²SCAN+rVV10 force constants in VASP, 4 runs (99 to 100 atoms): 1,245 to 1,668 s each on 16 vCPUs (AMD EPYC, Intel Xeon).", "r²SCAN+rVV10 elastic constants in VASP, 4 runs (99 to 102 atoms): 2,203 to 3,481 s each on 16 vCPUs (AMD EPYC).", "HSE06 levels in VASP, 4 runs (99 to 100 atoms): 192 to 251 s each on 16 vCPUs (AMD EPYC).", "r²SCAN optical spectrum in VASP, 4 runs (99 to 100 atoms): 532 to 972 s each on 16 vCPUs (AMD EPYC, Intel Xeon).", "r²SCAN+rVV10 elastic constants in VASP, with no result, 2 runs: 2,038 to 2,642 s each on 16 vCPUs (AMD EPYC, Intel Xeon)."]}